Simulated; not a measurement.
{"formula": "Na2Cd(PO4)F", "space_group": "Pnma", "property": "Bader charges", "method": {"name": "r²SCAN, with Bader's analysis of the density", "program": "our DFT code", "known_error": "In our tests on over 100 crystals, our DFT code's and VASP's mean charges of an element differed by 0.01 e in the median, and by about 0.3 e at most, in perchlorates, where our DFT code's match a calculation with all the electrons."}, "notes": ["A Bader charge is not an oxidation state: in a salt it's usually smaller, and in an alloy it also counts how the atoms share the space.", "Our own script averages the atoms' charges, and gives any maximum of the density on a bond between two like atoms of a non-metal or metalloid to those atoms.", "The remaining notes are on the crystal's structure and ground state.", "The gap in r²SCAN is typically 20 to 30% too narrow, by our tests."], "values": {"mean_charges_e": {"Na": 0.89, "Cd": 1.41, "P": 3.86, "O": -1.56, "F": -0.83}, "mean_basin_volumes_Å3": {"Na": 8.2, "Cd": 14.9, "P": 2.9, "O": 16.4, "F": 12.6}}, "structure": {"cell": {"a": 5.359, "b": 6.852, "c": 12.262}, "sites": [["Na", "8d", 0.2398, 0.009, 0.1744], ["Cd", "4c", 0.2716, 0.25, 0.4085], ["P", "4c", 0.2862, 0.25, 0.9228], ["O", "4c", 0.0769, 0.25, 0.5702], ["O", "4c", 0.1795, 0.25, 0.0394], ["O", "8d", 0.1986, 0.0682, 0.8593], ["F", "4c", 0.0042, 0.25, 0.265]], "relaxed_in": "r²SCAN", "starting_structure": "a calculated one from the Materials Cloud three-dimensional crystals database, as copied in the data set Massive Atomic Diversity"}, "ground_state": {"method": "r²SCAN", "program": "our DFT code", "energy_above_hull_meV_per_atom": 0, "magnetic_order": "none"}, "run_times": {"this_property": ["Our DFT code, r²SCAN single point with Bader charges (36 atoms, 80 k-points): 20 s on 16 vCPUs (AMD EPYC)."]}}